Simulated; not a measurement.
{"formula": "ZrO2", "space_group": "Pca2_1", "property": "point defect", "of": {"defect": "interstitial Na"}, "method": {"name": "r²SCAN supercell at one k-point, searched from several starting structures in PBEsol, corrected for its size, and set against HSE06's band edges, with the energies of the states that are stable or nearly so from a larger supercell of 192 atoms", "program": "VASP 6.6.1, with our DFT code for the band edges and the permittivity, and pydefect 0.10.1 for the correction", "known_error": "This sort of defect wasn't checked systematically, but donors' levels deeper than 0.1 eV were 0.4 eV from measured ones on average, and anion vacancies' 0.6 eV; formation energies were 0.5 eV off for Schottky and Frenkel pairs, nearly all in halides, and a like calculation of neutral oxygen vacancies was 0.8 eV off; those tests had no larger supercell."}, "notes": ["Charges from +1 to −1 were calculated, in a supercell of 96 atoms whose images lie 10.6 Å apart. There, at one mean-value k-point, away from Γ, VASP relaxed 15 defect structures with PBEsol, and then, with r²SCAN, the best at each charge that the defect held. A relaxation stops, often at its first step in the second functional, once it is predicted to gain under 4 meV more in the first or 8 meV in the second, and that gain is counted. One that runs out of steps may have up to 50 meV left. The size correction (after Kumagai and Oba) uses a static permittivity of 22 to 28 by axis.", "Only its likeliest places were calculated, so a lower one may have been missed. Only the nearest neighbours are listed, so longer bonds may be left out. HSE06 often makes so wide a gap too narrow, by a few tenths of an eV or, in the widest, by over 2 eV, so levels may lie further from one edge or both than is given, and one just inside the true gap may be missed. The edges' error also passes into the formation energies of charged states, and of those with a shallow or localised carrier.", "The remaining notes are on the crystal's structure and ground state.", "The gap in r²SCAN is typically 20 to 30% too narrow, by our tests."], "caution": "Some of these results are doubtful; see the notes after them.", "values": {"host_band_gap_eV": 5.5, "stable_charges": [1, 0], "further_charges_may_be_stable": true, "transition_levels": [{"charges": "+1/0", "above_valence_band_eV": 4.85, "below_conduction_band_eV": 0.65, "kind": "electron localised at the defect"}], "formation_energy_with_fermi_level_at_valence_band_top_eV": {"+1": -0.83, "0": 4.01}, "formation_energy_with_fermi_level_in_mid_gap_eV": 1.91, "growth_for_these_energies": {"favours_the_defect": "most", "chemical_potentials_from_elements_at_0_K_eV": {"Na": -0.15}, "in_equilibrium_with": ["solid ZrO (structure by analogy)", "solid Na₂ZrO₃ from the Materials Project"]}, "unpaired_electrons": {"+1": 0, "0": 1}, "capture_of_a_carrier": {"charge_before": 0, "captures": "hole", "zero_phonon_line_eV": 4.85, "relaxation_energy_eV": 0.98, "mean_phonon_energy_meV": 61, "huang_rhys_factor": 16.2, "classical_barrier_to_nonradiative_capture_eV": 3.79, "emission_peak_if_radiative_eV": 3.87, "emission_width_at_300_K_eV": 0.63}}, "structure": {"cell": {"a": 5.287, "b": 5.073, "c": 5.098}, "sites": [["Zr", "4a", 0.0306, 0.2336, 0], ["O", "4a", 0.1342, 0.4323, 0.3582], ["O", "4a", 0.2294, 0.9637, 0.7512]], "relaxed_in": "r²SCAN", "starting_structure": "a calculated one from the Materials Project"}, "ground_state": {"method": "r²SCAN", "program": "our DFT code", "energy_above_hull_meV_per_atom": 17, "magnetic_order": "none"}, "notes_on_the_results": {"notes": ["Aligned by the mean electrostatic potential, HSE06's valence-band top lies 0.73 eV below r²SCAN's, and its conduction-band bottom 0.38 eV above r²SCAN's, whose gap is 4.39 eV with the supercell's settings. Unless it is said below, a deep level stays put while those edges move, so its depth changes by that edge's shift.", "With r²SCAN, VASP also relaxed the states that are stable or nearly so in a larger supercell, of 192 atoms whose images lie 14.4 Å apart, and corrected them likewise. That changed their energies by −0.01 eV at +1, −0.03 eV at 0, +0.02 eV at 0 with the electron trapped and +0.01 eV at −1. The results include those changes, while the structures, the relaxation that follows a capture and any other state's energy are the first cell's. Counting from the valence-band top, the first cell alone gave (+1/0) at 4.82 eV; (0/−1) at 4.92 eV. Not all of that is settled.", "At the level (+1/0) the electron is localised on a pair of Zr that were 3.35 Å apart. Its energy is taken from the orbital that it fills, in the distorted cell with that orbital empty, since r²SCAN would spread it out, and moves with the conduction-band bottom from r²SCAN to HSE06.", "At a charge of +1, it has 6 O at 2.00 to 2.31 Å. At a charge of −1, it has 5 O at 2.02 to 2.35 Å. At a charge of 0 the defect has the localised electron. It is shared by two Zr, which close from 3.35 to 3.14 Å and hold 46% and 23% of its orbital.", "From its element at 0 K, whatever else that would form, it costs 0.15 eV less.", "At a charge of 0 the defect can capture a hole from the valence-band top, which frees 4.85 eV. The atoms then move, by 2.5 amu^½ Å in mass-weighted distance, and give 0.98 eV to phonons, so the emission peaks at 3.87 eV. Of that relaxation, 0.28 eV is the correction for the cell's size, mostly for the ions' polarisation beyond it. The motion and its forces are only those within the cell. By the forces that set off that motion, the phonons' mean energy is 61 meV, and so the Huang–Rhys factor is 16. That makes the band 0.58 eV wide at half its height in the cold, and 0.63 eV at 300 K. The two states' parabolas cross 3.8 eV up, which is the classical barrier to capture without light. Any error in HSE06's gap passes into these energies. Stiff modes rule the phonons' mean energy, so the Huang–Rhys factor is a lower bound. The hole is taken from its band's edge, though by this method it first traps itself in this crystal, by 0.52 eV, which would lower the zero-phonon line by as much. In our tests in GaN, this method's emission peaks were 0.15 to 0.9 eV too low.", "At a charge of −1 the defect has more electrons than its kind usually holds. The extra electrons may be trapped on the host's atoms beside it, and no run shows whether they would be lower if trapped far away.", "A charge more negative than 0 would be unusual for this defect, and isn't counted. By this method an electron also traps itself in the perfect crystal, by perhaps 0.28 eV, so no more than the rest of its depth binds it to the defect. Whether a charge more negative than 0 is stable isn't known, since that turns on an energy that this method can't give.", "These numbers aren't settled, and are only for information. With the Fermi level at the valence-band top, the formation energy came out at 8.92 eV at a charge of −1. Counted from the valence-band top, the runs put the level (0/−1) at 4.90 eV.", "O₂ is taken as no richer than at 1000 K and 1 bar, and all else is at 0 K. With the Fermi level less than 0.83 eV above the valence-band top its energy is below zero, so it would form until it had pushed the Fermi level back.", "This defect has settled charges or levels only in r²SCAN, so no other functional confirms them. The defect wasn't calculated in DD-RSH-CAM.", "Across a series of dopants between the atoms in this crystal, r²SCAN and HSE06 agree on the trend of the levels that both give as values. Among 10 dopants, 40 pairs of those levels have the same charges and lie at least 5% of the gap apart in some functional, and both put 40 of these pairs in the same order. That leaves out any level that one of them doesn't settle, on which they may agree less. On whether a dopant can turn positive, negative, both or neither anywhere in the gap, they agree for 10 of the 10 whose stable charges both give. DD-RSH-CAM has too few of those levels to be compared.", "The remaining notes are on the crystal's structure and ground state.", "The crystal lies 17 meV per atom above another structure of this formula, a measured one (COD 2300296) in space group P2_1/c."]}, "run_times": {"this_property": ["Our DFT code, r²SCAN single point (12 atoms, 72 k-points): 4 s on 4 vCPUs (AMD EPYC).", "Our DFT code, HSE06 single point with band energies (12 atoms, 36 k-points, bands at 8 k-points): 55 s on 16 vCPUs (Intel Xeon).", "Our DFT code, r²SCAN single point with band energies (12 atoms, 128 k-points, bands at 4 k-points): 6 s on 4 vCPUs (AMD EPYC).", "Our DFT code, r²SCAN DFPT Γ-point phonons, permittivity and Born charges with their ground state (12 atoms, 72 k-points, further k-points of its own for the field's response): 13 s on 16 vCPUs (AMD EPYC).", "pydefect, finite-size charge corrections, 26 runs: 2 to 6 s each on 4 vCPUs (AMD EPYC), summing to 73 s.", "Its runs, timed or not, include those on the perfect crystal, and any on an element, but not those behind its hull of competing phases."]}}